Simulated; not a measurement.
{"formula": "LuAg2", "space_group": "I4/mmm", "property": "relaxed structure and ground state", "method": {"name": "PBEsol", "program": "dft", "in_general": "The crystal is relaxed with density functional theory in a plane-wave PAW code, using PBEsol, a GGA functional, with spin. DFT starts from a learned potential's guess (PET-MAD or PET-OMat) where that lies near the starting structure, and from the starting structure too where the guess goes far. A few collinear magnetic orders are tried wherever a moment survives, and the relaxation keeps the starting symmetry unless such an order lowers it. All this is at 0 K, for perfectly ordered crystals, without zero-point energy, spin–orbit coupling, a Hubbard U or long-range dispersion forces."}, "structure": {"cell": {"a": 3.602, "c": 9.015}, "sites": [["Lu", "2a", 0, 0, 0], ["Ag", "4e", 0, 0, 0.3305]], "relaxed_in": "PBEsol", "starting_structure": "a calculated one from the Materials Project", "before_relaxation": {"space_group": "I4/mmm", "cell": {"a": 3.638, "c": 9.055}, "sites": [["Lu", "2a", 0, 0, 0], ["Ag", "4e", 0, 0, 0.3316]]}}, "values": {"volume_Å3_per_atom": 19.5, "density_g_per_cm3": 11.09, "formation_energy_eV_per_atom": -0.342, "band_gap_eV": 0.0, "magnetic_order": "none"}, "notes_on_the_results": {"notes": ["Relaxed LuAg₂: space group I4/mmm, 3 atoms in the primitive cell, 19.50 Å³ per atom, 11.09 g/cm³", "Neighbours: Lu has 10 Ag (8 at 2.97 and 2 at 2.98 Å) and 4 Lu at 3.60 Å. Ag has 5 Ag (4 at 2.93 and 1 at 3.06 Å) and 5 Lu (4 at 2.97 and 1 at 2.98 Å).", "Formation energy: −0.342 eV per atom, from hcp Lu (space group P6_3/mmc) and fcc Ag (space group Fm-3m).", "Magnetism: no moments. No lower state came from starting with parallel spins.", "Band gap (PBEsol): none, so it is a metal. The density of states at the Fermi level, averaged over about 0.1 eV, is 0.33 per eV per atom."]}, "run_times": {"this_calculation": ["PBEsol single point, 4 runs (3 atoms): from 4 s to 8 s (both of those: 512 k-points, spin-polarised, light settings) on 4 vCPUs (AMD EPYC), summing to 22 s.", "PBEsol relaxation, 2 runs (3 atoms): 8 s (600 k-points, 6 steps) and 15 s (3,888 k-points, 7 steps) on 4 vCPUs (AMD EPYC).", "PBEsol single point with band energies (3 atoms, 864 k-points, bands at 336 k-points): 10 s on 4 vCPUs (AMD EPYC).", "Together these used 3.7 vCPU-minutes."]}}